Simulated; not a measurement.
{"formula": "CaNi5Si3", "space_group": "Cmcm", "property": "band gap", "method": {"name": "HSE06, without phonons or spin–orbit coupling", "program": "dft", "known_error": "In our tests HSE06 closed several narrow gaps, of up to 0.3 eV, and an optical one of 0.75 eV. A zero can also be false where the real crystal has a lower symmetry."}, "structure": {"cell": {"a": 3.652, "b": 11.654, "c": 11.496}, "sites": [["Ca", "4c", 0, 0.1637, 0.25], ["Ni", "4a", 0, 0, 0], ["Ni", "8f", 0, 0.1957, 0.565], ["Ni", "8f", 0, 0.4477, 0.1444], ["Si", "4c", 0, 0.892, 0.25], ["Si", "8f", 0, 0.3829, 0.5396]], "relaxed_in": "r²SCAN", "starting_structure": "a calculated one from the Alexandria database"}, "values": {"band_gap_eV": 0.0}, "ground_state": {"method": "r²SCAN", "program": "dft", "energy_above_hull_meV_per_atom": 0, "band_gap_eV": 0.0, "magnetic_order": "none"}, "run_times": {"this_property": ["HSE06 single point with band energies (18 atoms, 96 k-points, bands at 9 k-points): 6.9 min on 16 vCPUs (AMD EPYC)."]}}